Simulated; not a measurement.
{"formula": "WCoPt", "space_group": "Imm2", "property": "magnetic ground state among collinear orders", "method": {"name": "r²SCAN", "program": "dft", "known_error": "On metals of V to Ni other than oxides and halides in our tests, it told rightly whether a magnet has a net moment or is an antiferromagnet in 82 of 96, made strong magnets' net moments 14% too large on average, and gave moments to 13 of 22 that have no magnetic order. Its competing phases and elements may have used any of our builds. Put on one zero, their energies agreed within 0.13 meV per atom in nine of ten, but about one magnetic run in fifty ended in another state."}, "notes": ["The moments are spins alone, and a site's is that within a sphere whose radius is about 0.4 of its atom's shortest bond.", "The values with spin–orbit coupling rest on a further run, with no atom moved and the spins started along c. All the others leave it out.", "r²SCAN puts the magnetic metals Cr, Fe and Co too low in energy beside many of their compounds, so one that has been made can seem unstable, most of all where that element is among its competing phases.", "Plain r²SCAN's moments in the antiferromagnetic metals that we tested were about right where the measured ones are large, but 1 to 2 μB too high where those are about 2 μB or less. Plain r²SCAN also gives moments, small or large, to many metals that have no magnetic order."], "caution": "Some of these results are doubtful; see the notes after them.", "values": {"magnetic_order": "antiferromagnetic", "kind_of_order_is_decided_in_this_method": true, "net_moment_μB_per_formula_unit": 0.0, "site_moments_μB": {"W": [0.09, -0.09], "Co": [1.28, -1.28], "Pt": [0.03, -0.03]}, "with_spin_orbit": {"sizes_of_spin_moments_μB": {"Co": 1.29}}, "without_it_on_the_same_k_points": {"sizes_of_spin_moments_μB": {"Co": 1.29}}, "list_of_orders": [{"order": "the ground state's order (spins opposed in all of the Co–Co pairs at 2.74 Å and all at 3.69 Å)", "energy_meV_per_magnetic_atom": -48}, {"order": "spins opposed in half of the Co–Co pairs at 2.74 Å and all at 3.69 Å", "energy_meV_per_magnetic_atom": -45}, {"order": "spins opposed in all of the Co–Co pairs at 2.74 Å and half at 3.69 Å", "energy_meV_per_magnetic_atom": -43}, {"order": "spins opposed in all of the Co–Co pairs at 2.74 Å and none at 3.69 Å", "energy_meV_per_magnetic_atom": -43}, {"order": "parallel spins", "energy_meV_per_magnetic_atom": 0}]}, "structure": {"cell": {"a": 2.748, "b": 3.694, "c": 8.173}, "sites": [["W", "2a", 0, 0, 0], ["Co", "2a", 0, 0, 0.3473], ["Pt", "2a", 0, 0, 0.6758]], "relaxed_in": "r²SCAN", "starting_structure": "a calculated one from the Alexandria database"}, "ground_state": {"method": "r²SCAN", "program": "dft", "energy_above_hull_meV_per_atom": 95}, "notes_on_the_results": {"notes": ["By their coarse meshes of k-points, the list's energies can be several meV off.", "Spins are opposed in all of the Co–Co pairs at 2.75 Å and in all at 3.69 Å. The spins form alternating (110) layers, 2.2 Å apart.", "This is the lowest state found from ten collinear starts. The list's distances and energies, per Co, are from rougher runs with fewer k-points, on the structure relaxed from parallel spins. With the two compared states relaxed and with the full k-points, this state lies 49 meV per Co below parallel spins. The list leaves out further states, from −24 up."]}}